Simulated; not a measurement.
{"formula": "Ag2SbTeSe4", "space_group": "C2/c", "property": "Mössbauer parameters", "of": {"nucleus": "121Sb"}, "method": {"name": "r²SCAN", "program": "dft", "known_error": "In our tests its isomer shifts missed 16 measured ones by 0.5 mm/s on average, and its quadrupole couplings missed 83 measured ones of various elements, three of them Sb's, by 10% in the median."}, "notes": ["The parameters are for atoms at rest. Velocities are for the γ ray of 37.13 keV. The coupling is eQVzz, for the ground level's tabulated quadrupole moment Q of −543 mb (Stone, IAEA, INDC(NDS)-0833, 2021).", "The isomer shift is against InSb, from the density at the nucleus by a straight line that is fitted to the measured shifts of 16 sites. In our tests that line put InSb itself at +0.47 mm/s, and not at zero. How well it ranks similar crystals hasn't been tested.", "Spin–orbit coupling is left out, which can move the gradients at and beside Sb and Te. In our tests it moved some heavy elements' by next to nothing, and Bi's in Bi₂Se₃ by over half."], "values": {"sites": {"Sb": {"isomer_shift_mm_per_s": -7.1, "quadrupole_coupling_mm_per_s": 0.98, "Vzz_1e21_V_per_m2": -2.23, "asymmetry": 0.56, "Vzz_axis": "at 28° to its shortest bond (to Se)"}}}, "structure": {"cell": {"a": 11.441, "b": 11.313, "c": 8.157, "beta": 132.65}, "sites": [["Ag", "4a", 0, 0, 0], ["Ag", "4c", 0.25, 0.25, 0], ["Sb", "4b", 0, 0.5, 0], ["Te", "4d", 0.25, 0.25, 0.5], ["Se", "8f", 0.0365, 0.2457, 0.561], ["Se", "8f", 0.2461, 0.4982, 0.4844]], "relaxed_in": "r²SCAN", "starting_structure": "a calculated one from the Alexandria database"}, "ground_state": {"method": "r²SCAN", "program": "dft", "energy_above_hull_meV_per_atom": 62, "magnetic_order": "none"}, "notes_on_the_results": {"notes": ["By Löwdin's projections, Sb's valence shell holds 1.93 s and 2.45 p electrons, of which the p orbital along the axis of Vzz holds 0.83 electrons, and the two across it 0.81 each on average. These counts move charge from anions to cations, so they compare only between sites with like neighbours, and to about 0.03 electron. In our tests an imbalance of under 0.2 electron followed the gradient poorly. In a few test crystals an s electron was worth about −19 mm/s of shift, and a p electron +1."]}, "run_times": {"this_property": ["r²SCAN single point with electric field gradients, 2 runs (16 atoms): 24 s (6×6×6 k-mesh) and 45 s (8×8×8 k-mesh) on 16 vCPUs (AMD EPYC).", "r²SCAN single point (16 atoms, 6×6×6 k-mesh): 35 s on 16 vCPUs (AMD EPYC).", "Together these used 28 vCPU-minutes."]}}